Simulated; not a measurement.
{"formula": "Y4Zn2S", "space_group": "C2/m", "property": "a calculation that gave no result", "of": {"calculation": "magnetocrystalline anisotropy", "settings": {"functional": "r2SCAN", "self-consistent": false}}, "method": {"name": "magnetocrystalline anisotropy, for the crystal as relaxed in r²SCAN", "program": "dft"}, "caution": "The crystal's structure or ground state is in some doubt; see the notes after the results.", "structure": {"cell": {"a": 12.661, "b": 3.89, "c": 8.637, "beta": 125.46}, "sites": [["Y", "4i", 0.0883, 0, 0.376], ["Y", "4i", 0.326, 0, 0.9132], ["Zn", "4i", 0.3866, 0, 0.3275], ["S", "2a", 0, 0, 0]], "relaxed_in": "r²SCAN", "starting_structure": "a calculated one from the Alexandria database"}, "ground_state": {"method": "r²SCAN", "program": "dft", "energy_above_hull_meV_per_atom": 24, "magnetic_order": "antiferromagnetic"}, "notes_on_the_results": {"notes": ["The anisotropy is not settled, since the spins' response to spin–orbit coupling could not be solved.", "The remaining notes are on the crystal's structure and ground state.", "DFT often gives a metal weak moments that the real one lacks, so this one's may not be real."]}, "run_times": {"this_calculation": ["r²SCAN single point with force-theorem magnetic anisotropy, stopped by an error, 2 runs (7 atoms, 240 k-points, spin-polarised): 82 s to 3.2 min each on 16 vCPUs (Intel Xeon)."]}}